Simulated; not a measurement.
{"formula": "La6AuIn3", "space_group": "Pnnm", "property": "relaxed structure and formation energy", "method": {"name": "r²SCAN", "program": "our DFT code", "known_error": "On alloys and other crystals with few anions or none in our tests, it missed measured formation enthalpies by 0.05 eV per atom and volumes by 1.5% on average. Its competing phases and elements may have used any of our builds. Put on one zero, their energies agreed within 0.13 meV per atom in nine of ten, but about one magnetic run in fifty ended in another state."}, "notes": ["A learned potential took the relaxation's first steps, and DFT finished it. No distortion of lower symmetry was looked for, except any that an order of spins or orbitals brings, so the crystal may be unstable against one.", "The values with spin–orbit coupling rest on a further run, with no atom moved. All the others leave it out. In our tests on six compounds, our DFT code and VASP differed by 0.01 eV per atom on average in the coupling's effect on the formation energy.", "The hull is built from a list of measured and predicted phases of these elements, in the same method. Most of those were relaxed by a learned potential and then loosely by DFT, which in a few left the potential's cell as it was.", "In our tests the cohesive energies of 22 transition metals missed by 0.4 eV per atom on average, and a compound carries its elements' errors in proportion.", "The states at the Fermi level are averaged over about 0.1 eV.", "A label such as La1 counts that element's sites, in the structure's order.", "The formation energy is relative to double hcp La, fcc Au and tetragonal In.", "Our list of phases has no other structure of this formula, so none was compared."], "structure": {"cell": {"a": 9.734, "b": 11.862, "c": 5.635}, "sites": [["La", "4g", -0.0001, 0.2395, 0], ["La", "4g", 0.3298, 0.9481, 0], ["La", "4g", 0.3372, 0.559, 0], ["Au", "2a", 0, 0, 0], ["In", "2c", 0, 0.5, 0], ["In", "4g", 0.3334, 0.2514, 0]], "relaxed_in": "r²SCAN", "before_relaxation": {"source": "a calculated one from the Alexandria database", "space_group": "Pnnm", "cell": {"a": 9.73, "b": 11.918, "c": 5.606}, "sites": [["La", "4g", 0.0006, 0.2411, 0], ["La", "4g", 0.3288, 0.9436, 0], ["La", "4g", 0.3365, 0.5608, 0], ["Au", "2a", 0, 0, 0], ["In", "2c", 0, 0.5, 0], ["In", "4g", 0.3335, 0.2495, 0]]}}, "values": {"formation_energy_eV_per_atom": -0.534, "energy_above_hull_meV_per_atom": 84, "cohesive_energy_eV_per_atom": 3.95, "band_gap_eV": 0.0, "states_at_fermi_level_per_eV_per_atom": 0.63, "unenhanced_sommerfeld_coefficient_mJ_per_K2_per_mol_of_atoms": 1.49, "density_g_per_cm3": 7.02, "volume_Å3_per_atom": 32.53, "magnetic_order": "none", "formation_energy_with_spin_orbit_eV_per_atom": -0.546, "band_gap_with_spin_orbit_eV": 0.0, "states_at_fermi_level_with_spin_orbit_per_eV_per_atom": 0.63, "dimensions_of_bonding": 3, "is_polar": false, "nearest_neighbours_Å": {"La–Au": 2.84, "La–In": 3.09}, "neighbours": {"La1": "1 Au at 2.84 Å, 4 In (1 at 3.09 and 3 at 3.25 Å) and 6 La at 3.88 to 4.10 Å", "La2": "1 Au at 3.27 Å, 6 In at 3.33 to 4.04 Å and 6 La at 3.51 to 4.10 Å", "La3": "2 Au at 3.31 Å, 5 In at 3.36 to 3.99 Å and 6 La at 3.46 to 4.06 Å", "Au": "8 La (2 at 2.84, 2 at 3.27 and 4 at 3.31 Å, the nearest two 180° apart)", "In1": "8 La (2 at 3.09, 4 at 3.33 and 2 at 3.36 Å)", "In2": "11 La at 3.25 to 4.04 Å"}, "lowest_mixture_of_other_formulas": [{"formula": "La5In3", "space_group": "I4/mcm", "share_of_atoms": 0.8, "formation_energy_eV_per_atom": -0.547, "structure_is_by_analogy": true}, {"formula": "LaAu", "space_group": "Cmcm", "share_of_atoms": 0.2, "formation_energy_eV_per_atom": -0.9, "structure_is_from": "the Materials Project"}], "energy_above_that_mixture_meV_per_atom": 84}, "notes_on_the_results": {"notes": ["No lower state came from starting with parallel or opposed spins."]}, "run_times": {"relaxation_and_ground_state": ["The learned potential PET-MAD, first guess at the structure, which DFT may not use (20 atoms): 14 s on 4 vCPUs (AMD EPYC).", "Our DFT code, r²SCAN single point, 2 runs (20 atoms): 54 s (16 k-points, spin-polarised) and 88 s (60 k-points, light settings) on 4 vCPUs (Intel Xeon).", "Our DFT code, r²SCAN single point, 10 runs (20 atoms): from 28 s (60 k-points, spin-polarised, light settings) to 82 s (144 k-points) on 16 vCPUs (Intel Xeon), summing to 7.8 min.", "Our DFT code, r²SCAN relaxation (20 atoms, 60 k-points, 6 steps): 58 s on 16 vCPUs (Intel Xeon).", "Our DFT code, r²SCAN single point with band energies (20 atoms, 72 k-points, bands at 87 k-points): 63 s on 16 vCPUs (Intel Xeon).", "Our DFT code, r²SCAN single point with density of states (20 atoms, 45 k-points, 360-point k-mesh for the density of states): 39 s on 16 vCPUs (Intel Xeon).", "Our DFT code, r²SCAN+SOC single point with density of states (20 atoms, 45 k-points, 360-point k-mesh for the density of states): 3.6 min on 16 vCPUs (Intel Xeon).", "Together these used 3.9 vCPU-hours."]}}